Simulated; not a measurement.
{"formula": "Y2FeIr4Ge3", "space_group": "P-4m2", "property": "relaxed structure and formation energy", "method": {"name": "r²SCAN", "program": "our DFT code", "known_error": "On magnetic metals in our tests, it missed measured formation enthalpies by 0.08 eV per atom and volumes by 2% on average. Its competing phases and elements may have used any of our builds. Put on one zero, their energies agreed within 0.13 meV per atom in nine of ten, but about one magnetic run in fifty ended in another state."}, "notes": ["A learned potential took the relaxation's first steps, and DFT finished it. No distortion of lower symmetry was looked for, except any that an order of spins or orbitals brings, so the crystal may be unstable against one.", "The values with spin–orbit coupling rest on a further run, with no atom moved and the spins started along c. All the others leave it out. In our tests on six compounds, our DFT code and VASP differed by 0.01 eV per atom on average in the coupling's effect on the formation energy.", "The hull is built from a list of measured and predicted phases of these elements, in the same method. Most of those were relaxed by a learned potential and then loosely by DFT, which in a few left the potential's cell as it was.", "In our tests the cohesive energies of 22 transition metals missed by 0.4 eV per atom on average, and a compound carries its elements' errors in proportion.", "The states at the Fermi level are averaged over about 0.1 eV.", "A label such as Ir1 counts that element's sites, in the structure's order.", "The formation energy is relative to hcp Y (ferromagnetic in r²SCAN, unlike the real metal; the moments lower that metal by about 40 meV per Y atom), ferromagnetic bcc Fe, fcc Ir and diamond Ge.", "Our list of phases has no other structure of this formula, so none was compared.", "r²SCAN puts the magnetic metals Cr, Fe and Co too low in energy beside many of their compounds, so one that has been made can seem unstable, most of all where that element is among its competing phases. In our tests, the formation energies of CoSb, Co₂P, Zr₂Co, HfCo₂, FeGe, FeSi and Cr₃Si lay about 0.1 to 0.2 eV per atom above measured ones, but those of Pt's alloys with Cr or Fe (CrPt₃, FePt, FePt₃ and Fe₃Pt) lay about as far below.", "r²SCAN can give a metal moments that are too large, or that the real one lacks, and can choose the wrong order."], "values": {"formation_energy_eV_per_atom": -0.779, "energy_above_hull_meV_per_atom": 48, "cohesive_energy_eV_per_atom": 6.08, "band_gap_eV": 0.0, "states_at_fermi_level_per_eV_per_atom": 0.47, "unenhanced_sommerfeld_coefficient_mJ_per_K2_per_mol_of_atoms": 1.1, "density_g_per_cm3": 11.59, "volume_Å3_per_atom": 17.49, "magnetic_order": "antiferromagnetic", "kind_of_order_is_decided_in_this_method": true, "net_moment_μB_per_formula_unit": 0.0, "formation_energy_with_spin_orbit_eV_per_atom": -0.765, "band_gap_with_spin_orbit_eV": 0.0, "states_at_fermi_level_with_spin_orbit_per_eV_per_atom": 0.52, "dimensions_of_bonding": 3, "is_polar": false, "nearest_neighbours_Å": {"Ir–Ge": 2.41, "Fe–Ir": 2.47, "Y–Ge": 3.16}, "neighbours": {"Y": "6 Ge (4 at 3.16 and 2 at 3.30 Å), 8 Ir (4 at 3.17 and 4 at 3.28 Å) and 2 Fe at 3.30 Å [1 more Ge at 3.90 Å]", "Fe": "4 Ir at 2.47 Å, 4 Ge at 2.92 Å and 4 Y at 3.30 Å [distorted cuboctahedron]", "Ir1 and Ir2": "4 Ge at 2.47 Å, 4 Ir at 2.92 Å and 4 Y at 3.28 Å", "Ir3": "3 Ge (1 at 2.41 and 2 at 2.47 Å), 2 Fe at 2.47 Å and 4 Y at 3.17 Å", "Ge1": "4 Ir at 2.47 Å, 4 Fe at 2.92 Å and 4 Y at 3.30 Å [distorted cuboctahedron]", "Ge2": "5 Ir (1 at 2.41 and 4 at 2.47 Å) and 4 Y at 3.16 Å"}, "shortest_distances_of_other_pairs_Å": {"Ge–Ge": 3.99}, "lowest_mixture_of_other_formulas": [{"formula": "Y4Ir7Ge6", "space_group": "Im-3m", "share_of_atoms": 0.85, "formation_energy_eV_per_atom": -0.942, "structure_is_by_analogy": true}, {"formula": "Fe3Ir", "space_group": "P4/mmm", "share_of_atoms": 0.1, "formation_energy_eV_per_atom": -0.164, "structure_is_by_analogy": true}, {"formula": "FeIr", "space_group": "Pm-3m", "share_of_atoms": 0.05, "formation_energy_eV_per_atom": -0.2, "structure_is_by_analogy": true}], "energy_above_that_mixture_meV_per_atom": 48}, "structure": {"cell": {"a": 4.135, "c": 10.228}, "sites": [["Y", "2g", 0, 0.5, 0.2513], ["Fe", "1a", 0, 0, 0], ["Ir", "1c", 0.5, 0.5, 0.5], ["Ir", "1d", 0, 0, 0.5], ["Ir", "2g", 0, 0.5, 0.8684], ["Ge", "1b", 0.5, 0.5, 0], ["Ge", "2g", 0, 0.5, 0.6328]], "relaxed_in": "r²SCAN", "before_relaxation": {"source": "a calculated one from the Alexandria database", "space_group": "P-4m2", "cell": {"a": 4.152, "c": 10.342}, "sites": [["Y", "2g", 0, 0.5, 0.2475], ["Fe", "1a", 0, 0, 0], ["Ir", "1c", 0.5, 0.5, 0.5], ["Ir", "1d", 0, 0, 0.5], ["Ir", "2g", 0, 0.5, 0.8671], ["Ge", "1b", 0.5, 0.5, 0], ["Ge", "2g", 0, 0.5, 0.6328]]}}, "run_times": {"relaxation_and_ground_state": ["The learned potential PET-OMat, first guess at the structure, which DFT may not use (10 atoms): 8 s on 4 vCPUs (AMD EPYC).", "Our DFT code, r²SCAN single point, 5 runs (10 atoms): from 12 s (256 k-points, light settings) to 52 s (486 k-points, spin-polarised) on 4 vCPUs (AMD EPYC), summing to 2.2 min.", "Our DFT code, r²SCAN single point, 7 runs (spin-polarised): from 18 s (20 atoms, 128 k-points, light settings) to 46 s (40 atoms, 81 k-points, light settings) on 16 vCPUs (AMD EPYC), summing to 3.1 min.", "Our DFT code, r²SCAN relaxation, 2 runs (spin-polarised): 21 s (10 atoms, 256 k-points, 5 steps) and 40 s (20 atoms, 147 k-points, 6 steps) on 16 vCPUs (AMD EPYC).", "Our DFT code, r²SCAN single point with band energies (20 atoms, 243 k-points, bands at 65 k-points, spin-polarised): 54 s on 16 vCPUs (AMD EPYC).", "Our DFT code, r²SCAN single point with density of states (20 atoms, 75 k-points, 600-point k-mesh for the density of states, spin-polarised): 47 s on 16 vCPUs (AMD EPYC).", "Our DFT code, r²SCAN+SOC single point with density of states (20 atoms, 75 k-points, 600-point k-mesh for the density of states): 53 s on 16 vCPUs (AMD EPYC).", "Together these used 1.9 vCPU-hours."]}}